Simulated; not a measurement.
{"formula": "Ba2CaAl2As4", "space_group": "C2/m", "property": "relaxed structure and formation energy", "method": {"name": "r²SCAN+rVV10", "program": "dft", "known_error": "On compounds with a large volume per atom in our tests, it missed measured formation enthalpies by 0.06 eV per atom and volumes by 1.7% on average. Its competing phases and elements may have used any of our builds. Put on one zero, their energies agreed within 0.13 meV per atom in nine of ten, but about one magnetic run in fifty ended in another state."}, "notes": ["A learned potential took the relaxation's first steps, and DFT finished it. No distortion of lower symmetry was looked for, except any that an order of spins or orbitals brings, so the crystal may be unstable against one.", "The hull is built from a list of measured and predicted phases of these elements, in the same method. Most of those were relaxed by a learned potential and then loosely by DFT, which in a few left the potential's cell as it was.", "A label such as As1 counts that element's sites, in the structure's order.", "The formation energy is relative to bcc Ba, fcc Ca, fcc Al and grey As.", "Our list of phases has no other structure of this formula, so none was compared."], "caution": "Some of these results are doubtful; see the notes after them.", "structure": {"cell": {"a": 15.914, "b": 4.129, "c": 7.767, "beta": 109.65}, "sites": [["Ba", "4i", 0.1235, 0, 0.5445], ["Ca", "2a", 0, 0, 0], ["Al", "4i", 0.3296, 0, 0.0231], ["As", "4i", 0.2106, 0, 0.181], ["As", "4i", 0.475, 0, 0.2502]], "relaxed_in": "r²SCAN+rVV10", "before_relaxation": {"source": "a calculated one from the Alexandria database", "space_group": "C2/m", "cell": {"a": 16.108, "b": 4.183, "c": 7.833, "beta": 109.47}, "sites": [["Ba", "4i", 0.1246, 0, 0.5475], ["Ca", "2a", 0, 0, 0], ["Al", "4i", 0.3299, 0, 0.024], ["As", "4i", 0.2102, 0, 0.1804], ["As", "4i", 0.4752, 0, 0.2515]]}}, "values": {"formation_energy_eV_per_atom": -1.171, "energy_above_hull_meV_per_atom": 5, "cohesive_energy_eV_per_atom": 4.1, "band_gap_eV": 0.57, "gap_is_direct": false, "least_direct_gap_eV": 0.62, "density_g_per_cm3": 4.62, "volume_Å3_per_atom": 26.7, "magnetic_order": "none", "dimensions_of_bonding": 3, "is_polar": false, "nearest_neighbours_Å": {"Al–As": 2.39, "Ca–As": 2.95, "Ba–As": 3.31}, "neighbours": {"Ba": "7 As at 3.31 to 3.54 Å", "Ca": "6 As (4 at 2.95 and 2 at 3.17 Å) [CaAs₆ octahedron, angles 86 to 94°]", "Al": "4 As (1 at 2.39, 2 at 2.55 and 1 at 2.58 Å) [AlAs₄ tetrahedron, angles 103 to 116°]", "As1": "3 Al (2 at 2.55 and 1 at 2.58 Å), 1 Ca at 3.17 Å and 3 Ba (2 at 3.46 and 1 at 3.54 Å)", "As2": "1 Al at 2.39 Å, 2 Ca at 2.95 Å and 4 Ba (2 at 3.31 and 2 at 3.38 Å)"}, "shortest_distances_of_other_pairs_Å": {"Al–Al": 3.19, "Ca–Al": 3.46, "Ba–Ba": 3.75, "Ba–Al": 3.8}, "lowest_mixture_of_other_formulas": [{"formula": "Ba3Al2As4", "space_group": "Pnma", "share_of_atoms": 0.667, "formation_energy_eV_per_atom": -1.187, "structure_is_from": "the Materials Project"}, {"formula": "Ca3Al2As4", "space_group": "Pnnm", "share_of_atoms": 0.333, "formation_energy_eV_per_atom": -1.153, "structure_is_by_analogy": true}], "energy_above_that_mixture_meV_per_atom": 5}, "notes_on_the_results": {"notes": ["With a gap as narrow as this crystal's, r²SCAN+rVV10 can put the wrong valley lowest, as it does in Ge.", "Through its 7 As, Ba shares faces with 3 Ba and 1 Ca, edges with 4 Ba, 1 Ca and 3 Al, and corners with 6 Ca and 7 Al. Through its 6 As, Ca shares faces with 2 Ba, edges with 2 Ba, 2 Ca and 4 Al, and corners with 12 Ba and 2 Al. Through its 4 As, Al shares edges with 3 Ba, 2 Ca and 2 Al, and corners with 7 Ba, 1 Ca and 2 Al (Al–As–Al 108°).", "No moments survive from a start with parallel spins.", "The band gap is indirect, from a point near k = (1, 0.11, −0.01) to the zone-boundary point k = (1, 0, 0). At their nearest, the two edges' k-points lie 0.16 Å⁻¹ apart. The least direct gap lies at the zone-boundary point k = (1, 0, 0). Here k is in the reciprocal axes of the conventional cell.", "At its size, the gap in r²SCAN+rVV10 is typically 20 to 40% too narrow, by our tests, and can be under half the real one."]}, "run_times": {"relaxation_and_ground_state": ["The learned potential PET-MAD, first guess at the structure, which DFT may not use (9 atoms): 17 s on 4 vCPUs (AMD EPYC).", "r²SCAN+rVV10 single point, 2 runs (9 atoms): 13 s (36 k-points, spin-polarised) and 21 s (160 k-points) on 4 vCPUs (AMD EPYC).", "r²SCAN+rVV10 relaxation (9 atoms, 80 k-points, 6 steps): 12 s on 16 vCPUs (AMD EPYC).", "r²SCAN+rVV10 single point with band energies (9 atoms, 96 k-points, bands at 178 k-points): 12 s on 16 vCPUs (AMD EPYC).", "r²SCAN+rVV10 single point with band energies, 2 runs (9 atoms, 96 k-points): 14 s (bands at 32 k-points) and 15 s (bands at 26 k-points) on 4 vCPUs (AMD EPYC).", "Together these used 12 vCPU-minutes."]}}